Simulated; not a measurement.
{"formula": "WPdPt", "space_group": "Imm2", "property": "relaxed structure and formation energy", "method": {"name": "r²SCAN", "program": "our DFT code", "known_error": "On alloys and other crystals with few anions or none in our tests, it missed measured formation enthalpies by 0.05 eV per atom and volumes by 1.5% on average. Its competing phases and elements may have used any of our builds. Put on one zero, their energies agreed within 0.13 meV per atom in nine of ten, but about one magnetic run in fifty ended in another state."}, "notes": ["A learned potential took the relaxation's first steps, and DFT finished it. No distortion of lower symmetry was looked for, except any that an order of spins or orbitals brings, so the crystal may be unstable against one.", "The values with spin–orbit coupling rest on a further run, with no atom moved. All the others leave it out. In our tests on six compounds, our DFT code and VASP differed by 0.01 eV per atom on average in the coupling's effect on the formation energy.", "The hull is built from a list of measured and predicted phases of these elements, in the same method. Most of those were relaxed by a learned potential and then loosely by DFT, which in a few left the potential's cell as it was.", "In our tests the cohesive energies of 22 transition metals missed by 0.4 eV per atom on average, and a compound carries its elements' errors in proportion.", "The states at the Fermi level are averaged over about 0.1 eV.", "The formation energy is relative to bcc W, fcc Pd (ferromagnetic in r²SCAN, unlike the real metal; the moments lower that metal by about 10 meV per Pd atom) and fcc Pt.", "Our list of phases has no other structure of this formula, so none was compared."], "structure": {"cell": {"a": 2.769, "b": 3.939, "c": 8.244}, "sites": [["W", "2a", 0, 0, 0], ["Pd", "2a", 0, 0, 0.3341], ["Pt", "2a", 0, 0, 0.6623]], "relaxed_in": "r²SCAN", "before_relaxation": {"source": "a calculated one from the Open Quantum Materials Database", "space_group": "Imm2", "cell": {"a": 2.792, "b": 3.961, "c": 8.304}, "sites": [["W", "2a", 0, 0, 0], ["Pd", "2a", 0, 0, 0.3338], ["Pt", "2a", 0, 0, 0.662]]}}, "values": {"formation_energy_eV_per_atom": -0.22, "energy_above_hull_meV_per_atom": 0, "cohesive_energy_eV_per_atom": 6.14, "band_gap_eV": 0.0, "states_at_fermi_level_per_eV_per_atom": 0.53, "unenhanced_sommerfeld_coefficient_mJ_per_K2_per_mol_of_atoms": 1.26, "density_g_per_cm3": 17.92, "volume_Å3_per_atom": 14.99, "magnetic_order": "none", "formation_energy_with_spin_orbit_eV_per_atom": -0.204, "band_gap_with_spin_orbit_eV": 0.0, "states_at_fermi_level_with_spin_orbit_per_eV_per_atom": 0.52, "dimensions_of_bonding": 3, "is_polar": true, "nearest_neighbours_Å": {"Pd–Pt": 2.71, "W–Pd": 2.75}, "neighbours": {"W": "5 Pd (1 at 2.75 and 4 at 2.77 Å), 5 Pt (4 at 2.75 and 1 at 2.78 Å) and 2 W at 2.77 Å [cuboctahedron]", "Pd": "5 Pt (1 at 2.71 and 4 at 2.79 Å), 5 W (1 at 2.75 and 4 at 2.77 Å) and 2 Pd at 2.77 Å [cuboctahedron]", "Pt": "5 Pd (1 at 2.71 and 4 at 2.79 Å), 5 W (4 at 2.75 and 1 at 2.78 Å) and 2 Pt at 2.77 Å [cuboctahedron]"}, "lowest_mixture_of_other_formulas": [{"formula": "WPt2", "space_group": "Immm", "share_of_atoms": 0.5, "formation_energy_eV_per_atom": -0.348, "structure_is_from": "the Materials Project"}, {"formula": "WPd8", "space_group": "I4/mmm", "share_of_atoms": 0.375, "formation_energy_eV_per_atom": -0.107, "structure_is_from": "Alexandria"}, {"formula": "W", "share_of_atoms": 0.125}], "energy_above_that_mixture_meV_per_atom": -6}, "notes_on_the_results": {"notes": ["The relaxed crystal is itself among the listed phases, one from OQMD.", "No lower state came from starting with parallel or opposed spins."]}, "run_times": {"relaxation_and_ground_state": ["The learned potential PET-MAD, first guess at the structure, which DFT may not use (3 atoms): 13 s on 4 vCPUs (Intel Xeon).", "Our DFT code, r²SCAN single point, 12 runs: from 7 s (3 atoms, 192 k-points, spin-polarised) to 26 s (6 atoms, 480 k-points, spin-polarised, light settings) on 4 vCPUs (AMD EPYC), summing to 2.5 min.", "Our DFT code, r²SCAN relaxation (3 atoms, 960 k-points, 7 steps): 17 s on 4 vCPUs (AMD EPYC).", "Our DFT code, r²SCAN relaxation (3 atoms, 4,608 k-points, 4 steps): 16 s on 16 vCPUs (AMD EPYC).", "Our DFT code, r²SCAN single point with band energies (3 atoms, 960 k-points, bands at 711 k-points): 17 s on 4 vCPUs (AMD EPYC).", "Our DFT code, r²SCAN single point with density of states (3 atoms, 3,087 k-points): 23 s on 4 vCPUs (AMD EPYC).", "Our DFT code, r²SCAN+SOC single point with density of states (3 atoms, 3,087 k-points): 20 s on 16 vCPUs (AMD EPYC).", "Together these used 24 vCPU-minutes."]}}